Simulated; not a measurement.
{"formula": "Sr3(BH4)3(BO3)", "space_group": "Cmc2_1", "property": "spin–orbit splittings at the band edges", "method": {"name": "r²SCAN with spin–orbit coupling", "program": "dft", "known_error": "In our tests on 11 semiconductors with no atom heavier than tellurium, r²SCAN's split-off energies were typically 5% under the measured ones (in Carrier and Wei, arXiv:cond-mat/0403409), while its gaps are usually too narrow, and its spin splittings have had only one test against measurement (Sakano et al., arXiv:1205.3005)."}, "notes": ["The bands, and so the gap, were made self-consistent with spin–orbit coupling, with no atom moved.", "The remaining notes are on the crystal's structure and ground state.", "The gap in r²SCAN is typically 20 to 30% too narrow, by our tests."], "structure": {"cell": {"a": 9.384, "b": 8.397, "c": 12.416}, "sites": [["Sr", "4a", 0, 0.0679, 0], ["Sr", "8b", 0.2331, 0.2225, 0.2673], ["H", "4a", 0, 0.3632, 0.7953], ["H", "4a", 0, 0.407, 0.3294], ["H", "8b", 0.1041, 0.4868, 0.1979], ["H", "8b", 0.1249, 0.2325, 0.4575], ["H", "8b", 0.1682, 0.3279, 0.9771], ["H", "8b", 0.1904, 0.1249, 0.5912], ["H", "8b", 0.2403, 0.3518, 0.5608], ["B", "4a", 0, 0.0022, 0.2747], ["B", "4a", 0, 0.4971, 0.7556], ["B", "8b", 0.2233, 0.2205, 0.521], ["O", "4a", 0, 0.1159, 0.1943], ["O", "8b", 0.127, 0.0452, 0.8204]], "relaxed_in": "r²SCAN", "starting_structure": "a guess, made by putting other elements into another crystal's structure, and relaxing or resizing it with learned potentials"}, "values": {"r²SCAN_gap_without_the_coupling_eV": 4.93, "r²SCAN_gap_with_the_coupling_eV": 4.93, "valence_top_at": "Γ", "conduction_bottom_at": "Γ", "valence_spin_splitting_meV": 0, "valence_spin_splitting_coefficient_α_eV_Å": "under 0.05", "conduction_spin_splitting_meV": 0, "conduction_spin_splitting_coefficient_α_eV_Å": "under 0.05"}, "ground_state": {"method": "r²SCAN", "program": "dft", "energy_above_hull_meV_per_atom": 0, "magnetic_order": "none"}, "notes_on_the_results": {"notes": ["Without the coupling, neither edge is a threefold level that lies clear of the other bands, so no split-off energy is given.", "Spins at the valence edge: the band's two branches lie within 1 meV of each other. Near Γ they have no splitting that is linear in k, or one with a coefficient under 0.05 eV Å.", "Spins at the conduction edge: the band's two branches lie within 1 meV of each other. Near Γ they have no splitting that is linear in k, or one with a coefficient under 0.05 eV Å."]}, "run_times": {"this_property": ["r²SCAN+SOC single point with band energies (44 atoms, 18 k-points, with a search for the band edges over many further k-points): 2.8 min on 16 vCPUs (Intel Xeon)."]}}